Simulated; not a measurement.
{"formula": "Au10Zn6Ga", "space_group": "P-31m", "property": "Bader charges", "method": {"name": "r²SCAN, with Bader's analysis of the density", "program": "our DFT code", "known_error": "In our tests on over 100 crystals, our DFT code's and VASP's mean charges of an element differed by 0.01 e in the median, and by about 0.3 e at most, in perchlorates, where our DFT code's match a calculation with all the electrons."}, "notes": ["Sites are numbered by element in the order of the structure's list, and are given only where an element's atoms differ by 0.05 e or more.", "A Bader charge is not an oxidation state: in a salt it's usually smaller, and in an alloy it also counts how the atoms share the space.", "Our own script averages the atoms' charges, and gives any maximum of the density on a bond between two like atoms of a non-metal or metalloid to those atoms.", "Electrons between the atoms, as in an electride, count as an atom's unless the density has a maximum there.", "The values leave out spin–orbit coupling."], "structure": {"cell": {"a": 7.684, "c": 5.472}, "sites": [["Au", "2c", "1/3", "2/3", 0], ["Au", "2d", "1/3", "2/3", 0.5], ["Au", "6k", 0.2737, 0, 0.3007], ["Zn", "6k", 0.3768, 0, 0.7876], ["Ga", "1a", 0, 0, 0]], "relaxed_in": "r²SCAN", "starting_structure": "a calculated one from the Alexandria database"}, "values": {"mean_charges_e": {"Au": -0.44, "Zn": 0.63, "Ga": 0.59}, "charges_of_unlike_sites_e": {"Au1": -0.49, "Au2": -0.28, "Au3": -0.47}, "mean_basin_volumes_Å3": {"Au": 19.9, "Zn": 11.3, "Ga": 13.4}}, "ground_state": {"method": "r²SCAN", "program": "our DFT code", "energy_above_hull_meV_per_atom": 44, "magnetic_order": "none"}, "run_times": {"this_property": ["Our DFT code, r²SCAN single point with Bader charges (17 atoms, 324 k-points): 17 s on 16 vCPUs (Intel Xeon)."]}}